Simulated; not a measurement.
{"formula": "SiC", "space_group": "P6_3mc", "property": "point defect", "of": {"defect": "C on Si's site", "site": ["Si", "2a", 0, 0, 0]}, "method": {"name": "HSE06 supercell at one k-point, with the atoms relaxed from where r²SCAN left them after a search in PBEsol, and corrected for its size, with r²SCAN's changes of energy in a larger supercell of 184 atoms", "program": "VASP 6.6.1, with our DFT code for the band gap and the permittivities, and pydefect 0.10.1 for the correction", "known_error": "This sort of defect wasn't checked systematically, but donors' levels deeper than 0.1 eV were 0.3 eV from measured ones on average, and anion vacancies' 0.5 eV; those tests had no larger supercell and no relaxation in the hybrid."}, "notes": ["An electron that might trap itself beside it wasn't sought. Only the nearest neighbours are listed, so longer bonds may be left out. An element's sites are numbered in the order in which the structure lists them.", "The remaining notes are on the crystal's structure and ground state.", "A crystal with this formula and space group has been made, but this one began from another, predicted structure, and needn't have the same arrangement of atoms.", "The gap in r²SCAN is typically 20 to 30% too narrow, by our tests."], "caution": "Some of these results are doubtful; see the notes after them.", "values": {"host_band_gap_eV": 3.14, "stable_charges": [0], "transition_levels": []}, "structure": {"cell": {"a": 3.078, "c": 10.076}, "sites": [["Si", "2a", 0, 0, 0], ["Si", "2b", "1/3", "2/3", 0.2501], ["C", "2a", 0, 0, 0.1874], ["C", "2b", "1/3", "2/3", 0.4381]], "relaxed_in": "r²SCAN", "starting_structure": "a calculated one from the Alexandria database"}, "ground_state": {"method": "r²SCAN", "program": "our DFT code", "energy_above_hull_meV_per_atom": 0, "magnetic_order": "none"}, "notes_on_the_results": {"notes": ["Charges from +2 to −2 were calculated, in a supercell of 96 atoms whose images lie 10.1 Å apart. There, at one mean-value k-point, away from Γ, VASP relaxed 35 defect structures with PBEsol, and then, with r²SCAN, the best at each charge that the defect held. A relaxation stops, often at its first step in the second functional, once it is predicted to gain under 4 meV more in the first or 8 meV in the second, and that gain is counted. One that runs out of steps may have up to 50 meV left. The size correction (after Kumagai and Oba) uses a static permittivity of 9.8 to 10.4 by axis. Each of two sites of Si had its own search through the charges. The numbers here are for the site Si1, on which the defect costs least in r²SCAN, to within 0.1 eV, in mid-gap.", "VASP then relaxed the perfect cell and three of the defect's structures in HSE06, on the same lattice. The perfect cell's atoms hardly moved. The valence-band top is the perfect cell's highest level, moved by r²SCAN's step from its k-point to the true top, and the gap of 3.1 eV is HSE06's by our DFT code.", "With r²SCAN, VASP also relaxed the states that are stable or nearly so in a larger supercell, of 184 atoms whose images lie 13.0 Å apart, and corrected them likewise. That changed their energies by −0.02 eV at 0. HSE06 wasn't run in that cell, and its energies at those charges are given the same changes.", "The defect is neutral at every Fermi level, with no level found in the gap. No positive state was found to be stable in the gap. No negative state was found to be stable in the gap.", "Counting from the valence-band top, the study from r²SCAN's energies, in the same gap, has no level in the gap.", "At a charge of 0, it has 4 C at 1.67 Å, where Si had 4 C at 1.88 Å.", "The defect's own relaxation in HSE06 gained 0.01 eV at +2, 0.00 eV at 0 and 0.01 eV at −2.", "The levels on the other site are only for information, and are from r²SCAN's energies in the first supercell, counted from HSE06's valence-band top. On Si2 it costs 0.04 eV more in mid-gap, and has no level in the gap.", "HSE06 often makes so wide a gap too narrow, by a few tenths of an eV or, in the widest, by over 2 eV, so levels may lie further from one edge or both than is given, and one just inside the true gap may be missed.", "The remaining notes are on the crystal's structure and ground state.", "Another structure of this formula is level with the crystal within the error of its estimate. The estimate rests on a stored DFT result in VASP's r²SCAN, shifted by a fit to the scale of our DFT code's r²SCAN. Only the shift depends on a structure that a learned potential relaxed."]}, "run_times": {"this_property": ["Our DFT code, r²SCAN single point (8 atoms, 192 k-points): 10 s on 4 vCPUs (Intel Xeon).", "Our DFT code, HSE06 single point with band energies (8 atoms, 192 k-points, bands at 2 k-points): 10 s on 16 vCPUs (Intel Xeon).", "Our DFT code, r²SCAN single point with band energies (8 atoms, 300 k-points, bands at 4 k-points): 7 s on 4 vCPUs (Intel Xeon).", "Our DFT code, r²SCAN DFPT Γ-point phonons, permittivity and Born charges with their ground state (8 atoms, 192 k-points, 192-point k-mesh for the density and further k-points of its own for the field's response): 13 s on 16 vCPUs (Intel Xeon).", "pydefect, finite-size charge corrections, 40 runs: 2 to 4 s each on 4 vCPUs (AMD EPYC), summing to 2.1 min.", "Its runs, timed or not, include those on the perfect crystal, and the semilocal search for the defect's structures."]}}